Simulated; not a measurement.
{"material": "amorphous La₀.₈Hf₀.₂O₁.₆ on monolayer MoS₂", "family": "amorphous insulators on monolayer channels", "design": {"channel": "MoS2", "host": "La", "guest": "Hf", "share": 0.2, "nitrogen": 0}, "what": "one cell of amorphous La₀.₈Hf₀.₂O₁.₆", "formula": "Hf7La28O56", "method": "Quenched from the melt with the learned potential PET-MAD, which also gave the vibrations, and relaxed with its cell in r²SCAN (our DFT code). The gap with vibrations is from one snapshot, so its difference from the gap at rest is noisy. A gap is at Γ. It passes over one filled level for every 20 anions, and up to as many empty ones that are spread over fewer than ten atoms. The optical permittivity is from r²SCAN in VASP.", "check_against_measurements": {"summary": "This method failed its check, against 20 barriers for holes by photoemission on MoS₂ and WS₂ of one or more layers. A change of insulator was 1.31 eV off (root mean square), where 0.5 was allowed and predicting no change gives 1.28. The values were 1.0 eV off, and the worst, one each of TiO₂ and ZnO, 2.5 eV. Three changes of channel on silica were 0.95 eV off, against 0.57. Six conduction edges by internal photoemission were from 0.4 eV too low to 1.4 eV too high. These figures are from before hydrogen was tethered to the anions in the melt. The channel's gap, which the barrier for electrons subtracts, is unchecked, as are the density, the permittivity and the bonds.", "properties": {}}, "caveats": ["By our own rule, a cell is partly crystallised if its cations' strongest Bragg peak is over half a perfect crystal's. Glassy ones have 0.15 to 0.4 of it, and some lie between.", "The hybrid's gaps of these glasses can miss those of real films by about 2 eV either way. Silica's is 9.9 eV against a measured 8.9 (Afanas'ev and Stesmans, 2000)."], "quench_ps": 13.8, "partly_crystallised": false, "density_g_cm3": 6.677, "optical_permittivity_zz": 4.206, "gap_ev": {"r2scan": 4.0, "hse06": 5.006, "dielectric_dependent_pbe0": 5.642, "dielectric_dependent_pbe0_with_vibrations": 5.528}, "cations": {"Hf": {"anions_around": 5.571, "median_bond_angstrom": 2.07}, "La": {"anions_around": 6.571, "median_bond_angstrom": 2.476}}, "largest_force_left_ev_angstrom": 0.02, "structure_from_learned_potential": {"lattice_angstrom": [[11.411, 0.0, 0.0], [0.0, 11.411, 0.0], [0.0, 0.0, 11.411]], "sites_fractional": [["La", 0.2772, 0.6793, 0.4494], ["La", 0.0897, 0.2192, 0.8826], ["O", 0.5382, 0.3815, 0.7096], ["O", 0.4429, 0.7903, 0.349], ["La", 0.607, 0.64, 0.9915], ["O", 0.842, 0.575, 0.7378], ["La", 0.8827, 0.1855, 0.1108], ["O", 0.2119, 0.0567, 0.4825], ["La", 0.8325, 0.8499, 0.0823], ["La", 0.0722, 0.7689, 0.742], ["O", 0.7658, 0.3318, 0.6411], ["O", 0.541, 0.211, 0.8975], ["La", 0.8443, 0.3532, 0.4526], ["La", 0.3795, 0.2671, 0.7733], ["O", 0.4747, 0.4749, 0.9899], ["O", 0.9906, 0.6038, 0.2326], ["O", 0.5124, 0.0539, 0.0984], ["Hf", 0.8884, 0.9971, 0.8037], ["O", 0.7808, 0.8136, 0.278], ["O", 0.1578, 0.798, 0.3389], ["La", 0.75, 0.7701, 0.6895], ["O", 0.586, 0.6938, 0.8005], ["O", 0.0727, 0.9956, 0.8444], ["O", 0.0959, 0.1151, 0.0807], ["O", 0.2968, 0.8266, 0.6213], ["O", 0.6116, 0.5867, 0.2088], ["O", 0.6327, 0.5642, 0.5949], ["O", 0.3738, 0.5992, 0.6816], ["O", 0.3773, 0.6739, 0.088], ["O", 0.2397, 0.2742, 0.2632], ["Hf", 0.7916, 0.9648, 0.3846], ["La", 0.4258, 0.5011, 0.2147], ["La", 0.1386, 0.9947, 0.2931], ["La", 0.4321, 0.9509, 0.4717], ["O", 0.6247, 0.8396, 0.0316], ["Hf", 0.7045, 0.4645, 0.7268], ["O", 0.5485, 0.8059, 0.5827], ["O", 0.2394, 0.556, 0.2843], ["O", 0.7021, 0.4456, 0.907], ["La", 0.1664, 0.7092, 0.1484], ["O", 0.9331, 0.1582, 0.7497], ["La", 0.3268, 0.2283, 0.4425], ["La", 0.2698, 0.0081, 0.7212], ["O", 0.2757, 0.0853, 0.9163], ["O", 0.2719, 0.9385, 0.1306], ["O", 0.7752, 0.0528, 0.2302], ["O", 0.4778, 0.3035, 0.1477], ["O", 0.0945, 0.6359, 0.5455], ["La", 0.3319, 0.1608, 0.1074], ["Hf", 0.1526, 0.9524, 0.9948], ["O", 0.8046, 0.5551, 0.3927], ["O", 0.8184, 0.1366, 0.4776], ["O", 0.4355, 0.9072, 0.8104], ["O", 0.4325, 0.1111, 0.6299], ["O", 0.9695, 0.3511, 0.0073], ["O", 0.4, 0.0776, 0.3104], ["O", 0.2536, 0.3535, 0.9022], ["Hf", 0.4687, 0.4869, 0.5844], ["O", 0.8171, 0.0342, 0.9665], ["O", 0.7871, 0.8086, 0.4982], ["Hf", 0.4486, 0.7648, 0.7124], ["La", 0.5921, 0.0069, 0.9121], ["La", 0.6456, 0.1595, 0.5983], ["La", 0.4576, 0.8613, 0.1589], ["O", 0.5453, 0.2698, 0.4456], ["O", 0.1342, 0.541, 0.0399], ["O", 0.8951, 0.8135, 0.8493], ["O", 0.8114, 0.6423, 0.0389], ["O", 0.9191, 0.3335, 0.261], ["La", 0.9421, 0.5338, 0.9217], ["O", 0.7116, 0.3036, 0.1226], ["La", 0.2847, 0.5558, 0.9137], ["O", 0.0285, 0.3251, 0.5111], ["La", 0.6341, 0.6839, 0.4047], ["O", 0.9688, 0.96, 0.3903], ["O", 0.1848, 0.2043, 0.7], ["O", 0.1884, 0.7921, 0.917], ["O", 0.0384, 0.8782, 0.1111], ["La", 0.594, 0.1636, 0.2668], ["La", 0.014, 0.1104, 0.5647], ["La", 0.8045, 0.5076, 0.1956], ["La", 0.1007, 0.4127, 0.203], ["O", 0.4547, 0.5511, 0.4226], ["Hf", 0.5865, 0.3386, 0.003], ["O", 0.1046, 0.5631, 0.7939], ["O", 0.7209, 0.9857, 0.7369], ["O", 0.3207, 0.3853, 0.5842], ["O", 0.9666, 0.9224, 0.6505], ["La", 0.9567, 0.7191, 0.3997], ["O", 0.6221, 0.0143, 0.4314], ["La", 0.1284, 0.4491, 0.627]]}, "structure_after_r2scan": {"lattice_angstrom": [[11.495, 0.069, 0.046], [0.069, 11.192, -0.137], [0.046, -0.137, 11.668]], "sites_fractional": [["La", 0.2829, 0.6804, 0.4509], ["La", 0.0975, 0.2257, 0.8783], ["O", 0.5518, 0.3642, 0.6827], ["O", 0.4424, 0.7986, 0.3536], ["La", 0.5973, 0.6428, 0.9837], ["O", 0.828, 0.5903, 0.7291], ["La", 0.8805, 0.1908, 0.1078], ["O", 0.1946, 0.0463, 0.4739], ["La", 0.8254, 0.8481, 0.0886], ["La", 0.065, 0.7677, 0.754], ["O", 0.7806, 0.3476, 0.648], ["O", 0.5373, 0.2126, 0.8967], ["La", 0.8687, 0.3605, 0.4662], ["La", 0.3891, 0.2777, 0.7576], ["O", 0.464, 0.4722, 0.9715], ["O", 0.9911, 0.609, 0.2166], ["O", 0.5129, 0.0575, 0.1065], ["Hf", 0.886, 0.9959, 0.8215], ["O", 0.7481, 0.8263, 0.2752], ["O", 0.158, 0.7925, 0.3343], ["La", 0.7495, 0.7834, 0.6788], ["O", 0.5899, 0.6528, 0.7792], ["O", 0.0802, 0.9806, 0.84], ["O", 0.0775, 0.1174, 0.0586], ["O", 0.3218, 0.8375, 0.6106], ["O", 0.6063, 0.5808, 0.1946], ["O", 0.6306, 0.5505, 0.567], ["O", 0.3329, 0.6096, 0.7007], ["O", 0.3877, 0.688, 0.0877], ["O", 0.1964, 0.2304, 0.2596], ["Hf", 0.7892, 0.9684, 0.3854], ["La", 0.411, 0.5119, 0.199], ["La", 0.1218, 0.993, 0.2894], ["La", 0.443, 0.9653, 0.4803], ["O", 0.6222, 0.8416, 0.0304], ["Hf", 0.6878, 0.4831, 0.7204], ["O", 0.5579, 0.7983, 0.5794], ["O", 0.2299, 0.5437, 0.3059], ["O", 0.694, 0.4466, 0.8974], ["La", 0.1603, 0.7036, 0.1512], ["O", 0.938, 0.1577, 0.7696], ["La", 0.265, 0.2296, 0.4434], ["La", 0.2871, 0.9979, 0.7397], ["O", 0.2766, 0.087, 0.9275], ["O", 0.2681, 0.9472, 0.1341], ["O", 0.7827, 0.0669, 0.2418], ["O", 0.4724, 0.3127, 0.1446], ["O", 0.0939, 0.6481, 0.5558], ["La", 0.3333, 0.159, 0.117], ["Hf", 0.1484, 0.9533, 0.9995], ["O", 0.8152, 0.5575, 0.3883], ["O", 0.8359, 0.1395, 0.4952], ["O", 0.4458, 0.8703, 0.8208], ["O", 0.4494, 0.1011, 0.6496], ["O", 0.97, 0.3625, 0.0125], ["O", 0.4091, 0.1088, 0.329], ["O", 0.2308, 0.3836, 0.8267], ["Hf", 0.5091, 0.4307, 0.5214], ["O", 0.8057, 0.0334, 0.9756], ["O", 0.7887, 0.8081, 0.4907], ["Hf", 0.452, 0.7423, 0.7017], ["La", 0.5867, 0.0056, 0.916], ["La", 0.6716, 0.167, 0.6173], ["La", 0.4603, 0.864, 0.1676], ["O", 0.5982, 0.305, 0.4403], ["O", 0.2069, 0.5028, 0.0743], ["O", 0.8913, 0.8153, 0.865], ["O", 0.7991, 0.6417, 0.0372], ["O", 0.9087, 0.334, 0.2673], ["La", 0.9085, 0.5289, 0.908], ["O", 0.7071, 0.3069, 0.1141], ["La", 0.2827, 0.5729, 0.9085], ["O", 0.0655, 0.326, 0.5112], ["La", 0.6316, 0.6864, 0.3995], ["O", 0.9634, 0.9444, 0.3958], ["O", 0.1947, 0.1775, 0.6958], ["O", 0.1816, 0.7806, 0.9372], ["O", 0.0348, 0.8822, 0.1159], ["La", 0.5967, 0.1772, 0.2698], ["La", 0.0158, 0.0906, 0.5817], ["La", 0.7997, 0.506, 0.1957], ["La", 0.0958, 0.4094, 0.2106], ["O", 0.4557, 0.5473, 0.4056], ["Hf", 0.5817, 0.3422, 0.9996], ["O", 0.0797, 0.5728, 0.8097], ["O", 0.7217, 0.9961, 0.7497], ["O", 0.3431, 0.3793, 0.5675], ["O", 0.9416, 0.9131, 0.6625], ["La", 0.9633, 0.7155, 0.4075], ["O", 0.6309, 0.0337, 0.4427], ["La", 0.1562, 0.4657, 0.6446]]}, "run_times": ["r²SCAN and HSE06 on the channel in our DFT code, 2 runs (3 to 12 atoms): 8 to 30 s each on 16 vCPUs (AMD EPYC, Intel Xeon).", "melt, quench and vibrations of the glass with PET-MAD, 6 runs (91 atoms): 1,328 to 1,493 s each on 4 vCPUs (AMD EPYC).", "r²SCAN relaxation of the glass in our DFT code, 6 runs (91 atoms): 168 to 348 s each on 16 vCPUs (AMD EPYC, Intel Xeon).", "levels of the glass in our DFT code, once with HSE06 and twice with dielectric-dependent PBE0, 6 runs (91 atoms): 283 to 843 s each on 16 vCPUs (AMD EPYC, Intel Xeon).", "melt and quench of the film with PET-MAD, 16 runs (116 atoms): 795 to 1,957 s each on 4 vCPUs (AMD EPYC, Intel Xeon).", "relaxation of the sheet on the film with PET-MAD and D3, 16 runs (152 atoms): 352 to 572 s each on 4 vCPUs (AMD EPYC).", "r²SCAN+rVV10 relaxation of the stack in our DFT code, 16 runs (152 atoms): 82 to 205 s each on 16 vCPUs (AMD EPYC, Intel Xeon)."]}